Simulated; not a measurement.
{"formula": "Rb4Ni3F10", "space_group": "I4/mmm", "property": "orbital make-up of the electronic states", "method": {"name": "r²SCAN+U (U = 2.4 eV on Ni), with Löwdin's projections of the states", "program": "our DFT code", "known_error": "In our tests on eleven compounds of Cr to Ni, VASP's U, which acts on other orbitals than our DFT code's, gave the d states 1 to 9 points more of the valence edge, in one made the lowest empty state another band's, and moved the d states' centre up by up to 0.4 eV and the anion's p down by up to 0.6 in the five where those were compared, while another choice of orbitals often changes a share by 10 to 60% of itself."}, "notes": ["Our DFT code projects the states on free atoms' orbitals, made orthogonal by Löwdin's method, and our own script averages over energy, so counts and shares are approximate.", "A shell's centre is the mean energy of the middle 80% of its filled states, over all its element's atoms, and its marks are the means around their 10% and 90% points. Its count includes its share of the bonds, so a formally empty shell has one too.", "What a shell has below the lowest energy that is counted, as in the 2s bands of N, O and F, is left out, so its count can be short.", "Energies are from the valence-band top, and states are counted down to −12 eV, or −17 for Rb 4p. A shell may have gaps between its marks, so its centre is a mean and needn't be a level. Weight in a distant band can pull a mark far out, and the centre too.", "The U lowers the filled states of the shell that it acts on and raises the empty ones, so these figures depend on its size.", "The shares of the highest filled and the lowest empty state are means over any states that are degenerate with them. Those within 0.3 eV can differ, since a flatter band nearby can outweigh that state.", "The rest of the states lies in shells that aren't named, such as most elements' outer s, or in no orbital, as between the atoms. Most metals' empty p shells aren't projected on, so their neighbours' counts and shares take in part of that weight.", "These states are calculated without spin–orbit coupling, which would split Rb 4p.", "The remaining notes are on the crystal's structure and ground state.", "In our tests on five chlorides and bromides, the gap in r²SCAN with a U was up to 1.5 eV too narrow. We have tested no fluoride, whose gap may be several eV too narrow.", "r²SCAN+U can choose the wrong magnetic order, or give one to a crystal that really has none."], "values": {"filled_shells": {"Rb 4p": {"electrons_per_atom": 6.0, "centre_eV": -7.54, "lower_mark_eV": -8.0, "upper_mark_eV": -6.6}, "Ni 3d": {"electrons_per_atom": 8.1, "centre_eV": -1.51, "lower_mark_eV": -4.2, "upper_mark_eV": -0.1}, "F 2p": {"electrons_per_atom": 5.8, "centre_eV": -2.13, "lower_mark_eV": -4.1, "upper_mark_eV": -0.7}}, "shares_within_0.3_eV_of_the_valence_band_top_percent": {"Ni 3d": 70, "F 2p": 29, "the rest": 1}, "shares_within_0.3_eV_of_the_conduction_band_bottom_percent": {"Ni 3d": 89, "F 2p": 6, "the rest": 5}, "shares_of_the_highest_filled_state_percent": {"Ni 3d": 69, "F 2p": 30, "the rest": 1}, "shares_of_the_lowest_empty_state_percent": {"Ni 3d": 88, "F 2p": 4, "the rest": 9}}, "structure": {"cell": {"a": 4.084, "c": 30.013}, "sites": [["Rb", "4e", 0, 0, 0.2974], ["Rb", "4e", 0, 0, 0.4322], ["Ni", "2a", 0, 0, 0], ["Ni", "4e", 0, 0, 0.136], ["F", "4c", 0, 0.5, 0], ["F", "4e", 0, 0, 0.0679], ["F", "4e", 0, 0, 0.2026], ["F", "8g", 0, 0.5, 0.136]], "relaxed_in": "r²SCAN+U (U = 2.4 eV on Ni)", "starting_structure": "a calculated one from the Alexandria database"}, "ground_state": {"method": "r²SCAN+U", "program": "our DFT code", "energy_above_hull_meV_per_atom": 0, "magnetic_order": "antiferromagnetic"}, "notes_on_the_results": {"notes": ["The highest energy at which Rb 4p holds most of the states is −6.98 eV, and the next band begins 1.80 eV above that."]}, "run_times": {"this_property": ["Our DFT code, r²SCAN+U single point with density of states (34 atoms, 5×5×5 k-mesh, 10×10×10 k-mesh for the density of states, spin-polarised): 11 min on 16 vCPUs (Intel Xeon)."]}}